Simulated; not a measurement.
{"formula": "TbAgTe2", "space_group": "P-42_1m", "property": "quasiparticle band gap", "method": {"name": "G₀W₀ from r²SCAN, without phonons or spin–orbit coupling, but for the values that name the coupling", "program": "our DFT code", "known_error": "In our tests on 16 compounds of silver, whose filled d levels lie near the valence top, G₀W₀ from r²SCAN was 0.2 eV narrower than the measured gap on average."}, "notes": ["The 4f electrons of Tb are held in the core, so this is the gap between the other bands, and any 4f level inside it is missed. There is no harder PAW file with that core, so every run has the usual one for Tb.", "Spin–orbit coupling on Te can narrow the gap by tenths of an eV or more where its p or d states form a band edge, above all a degenerate one.", "Our DFT code gives the quasiparticle levels, and our own scripts extrapolate them in plane waves and k-points and interpolate them onto a denser mesh of k-points.", "Coordinates of k are in the reciprocal axes of the conventional cell.", "The remaining notes are on the crystal's structure and ground state.", "Tb is calculated as trivalent, with its 4f electrons held in the core, so their moment and levels are left out. Its PAW file is pslibrary's, regenerated with an added f projector that was set by agreement with VASP.", "The ground state's values with spin–orbit coupling are our DFT code's without it, plus the changes that VASP finds in r²SCAN, since our DFT code can't add it with our PAW files that hold 4f electrons in the core."], "values": {"band_gap_eV": 1.68, "gap_type": "indirect, but nearly direct", "valence_top_at": "Γ", "conduction_bottom_at": "near k = (0, 0, 0.06)", "least_direct_gap_eV": 1.73, "least_direct_gap_at": "Γ", "numerical_error_eV": 0.06, "quasiparticle_weight_at_valence_top": 0.78, "quasiparticle_weight_at_conduction_bottom": 0.79, "gap_between_the_same_states_in_r²SCAN_eV": 1.08, "gap_between_the_same_states_with_bare_exchange_eV": 6.7, "band_gap_with_spin_orbit_eV": 1.6, "least_direct_gap_with_spin_orbit_eV": 1.65}, "structure": {"cell": {"a": 7.106, "c": 4.643}, "sites": [["Ag", "2a", 0, 0, 0], ["Tb", "2c", 0, 0.5, 0.1949], ["Te", "4e", 0.2031, 0.7031, 0.7099]], "relaxed_in": "r²SCAN+rVV10", "starting_structure": "a calculated one from the Materials Project"}, "ground_state": {"method": "r²SCAN+rVV10", "program": "our DFT code", "energy_above_hull_meV_per_atom": 0, "band_gap_eV": 1.06, "band_gap_with_spin_orbit_eV": 0.98, "magnetic_order_without_4f_moments": "none"}, "notes_on_the_results": {"notes": ["G₀W₀ starts from r²SCAN without rVV10, whose gap on this structure is 1.08 eV.", "At their nearest, the two edges' k-points lie 0.08 Å⁻¹ apart.", "On 64 k-points, with the screening and the empty bands cut off at 100 eV, G₀W₀'s gap is an unconverged 1.55 eV. Extrapolating the mesh, from 32 and 64 points, changes that by +0.01 eV. Extrapolating the basis, by runs with harder PAW files and cutoffs of up to 260 eV on a coarser mesh, and by a remainder that is fitted to higher cutoffs in small cells, changes it by +0.11 eV. An edge lies between the mesh's points, where the correction is interpolated. The numerical error is about ±0.06 eV, mostly from the basis.", "The gap with spin–orbit coupling is G₀W₀'s, less the 0.08 eV that the coupling takes from the gap in VASP's r²SCAN on this structure. That is only an estimate. The least direct gap with it is estimated in the same way. The coupling can't be added in our DFT code, since our PAW files with 4f electrons in the core are only scalar-relativistic."]}, "run_times": {"this_property": ["Our DFT code, G₀W₀@r²SCAN quasiparticle energies with their ground state, 4 runs (8 atoms): from 11 s (2 k-points, 594 bands, 100 eV screening cutoff) to 4.0 min (32 k-points, 594 bands, 100 eV screening cutoff) on 4 vCPUs (Intel Xeon), summing to 6.0 min.", "Our DFT code, G₀W₀@r²SCAN quasiparticle energies with their ground state, 2 runs (8 atoms): 21 s (2 k-points, 2,294 bands, 260 eV screening cutoff) and 40 s (64 k-points, 594 bands, 100 eV screening cutoff) on 16 vCPUs (AMD EPYC).", "Our DFT code, r²SCAN+rVV10 single point with band energies (8 atoms, 48 k-points, bands at 11 k-points): 11 s on 4 vCPUs (Intel Xeon).", "Together these used 41 vCPU-minutes."]}}